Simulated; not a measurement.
{"fragment": "SiH3SiHSiH3", "formula": "Si3H7", "face": "CoSi₂(110)", "about": "Part of a network of reactions for the thermal atomic layer deposition of CoSi2 on itself. The slab was cut from the crystal at rev-vdW-DF2's lattice (a = 5.349 Å), and is 7.6 Å thick, with its lowest 60% of atoms held and Co and Si outermost. In rev-vdW-DF2 its surface energy is 16% above that of the lowest face that was tried, (111), at chemical potentials midway between those of the film's equilibria with its two neighbouring solids. In rev-vdW-DF2's tests of this slab with Cl, CO and an adatom, a finer k-mesh than the energies' moved an energy of adsorption by up to 0.03 eV (1.8%), a wider cell (where the site was the same) by 0.02 eV (1.3%), and more held layers by 0.03 eV (1.8%), where the percentages are of those energies' mean size.", "method": "Plane-wave PAW DFT. rev-vdW-DF2 made the structures and vibrations, from starts that learned potentials proposed, and r²SCAN+rVV10, optB88-vdW and RPBE are single points on those structures. optB88-vdW is close kin to rev-vdW-DF2, so their agreement shows little, and RPBE has no dispersion, so it binds large fragments too weakly. A star marks what is adsorbed. Each fragment is alone in its cell on a clean face, where a film that grows is crowded and rough. Energies are electronic, with no zero-point energy unless they say so. The slab is Co30Si60, with its lowest 54 atoms held, in a cell of 1.21 nm² by 25 Å, with a dipole correction. Its k-mesh is 2×2 shifted for structures and 3×3 shifted for energies, which are extrapolated from a Gaussian smearing of 0.2 eV. Each energy had a search for lower electronic states. rev-vdW-DF2's also tested for a magnet, and the other methods have spin only where it found one. Free molecules and solids were relaxed in rev-vdW-DF2 too, in cells and meshes of their own, and each method has one cutoff for them and the slab. Atoms count as bonded within 1.22 times the sum of their covalent radii plus 0.1 Å, and hollows of different stacking aren't told apart. Wavenumbers are with the slab held still, so by the reduced mass the stretch of a bond to one of its atoms is too low, by up to about half where that atom is much the lighter.", "search": "The learned potential PET-MAD relaxed 112 starts, which were made by docking it at random sites. It then tried 64 changes to the lowest. Another learned potential relaxed 144 more starts. DFT relaxed 5 of the proposed structures.", "known_errors": ["Against 9 binding energies of H, O and small molecules on Ru, Rh and Ir, derived from measurements, the mean absolute error was 0.33 eV (29% of the mean size) in rev-vdW-DF2, 0.49 (43%) in r²SCAN+rVV10, 0.33 (29%) in optB88-vdW and 0.29 (25%) in RPBE. In rev-vdW-DF2, all of them were too strong. RPBE's error is mostly that of NH₃ and two alkanes, which it binds too weakly or not at all. In rev-vdW-DF2, 7 differences between them of over 0.2 eV (0.61 on average) were 25% off, and 100% had the right sign. So rev-vdW-DF2 missed our pass mark (0.2 eV and 25%, with differences under 50% off and 85% right in sign). Trends between faces are barely tested. No measured case had a halogen, a precursor or a large ligand, or was on Mo or a compound.", "A random 75 early fragments were searched again, about three times as hard and from another seed. In rev-vdW-DF2 that found a state over 0.1 eV lower (3% of a mean formation energy) in 6 of them, by at most 0.8 eV. The larger ones among them had had about 50 to 65 starts on PET-MAD, where later ones have 112."], "first_starts_that_became_something_else_on_PET-MAD": {"SiH3SiHSiH2* + H*": 54, "SiH2SiHSiH2* + 2 H*": 35, "SiH2SiH* + SiH3* + H*": 6, "SiH3SiSiH2* + 2 H*": 5, "others": 7}, "formation_energy_eV": {"reaction": "3 SiH4(g) → SiH3SiHSiH3* + 2.5 H2(g)", "rev-vdW-DF2": -2.22, "r²SCAN+rVV10": -2.76, "optB88-vdW": -1.87, "RPBE": -1.0, "range": "1.76 eV, 90% of their mean size (0.89 eV without RPBE)", "signs": "agree"}, "in_rev-vdW-DF2": {"bonded": "Si to 1 Co and 1 Si; H to 1 Si; Si to 1 Co and 2 Si (×2); H to 1 Co", "bonds_to_the_slab_Å": {"Si1–Co(s)": [2.25], "Si1–Si(s)": [2.51], "H3–Si(s)": [1.77], "Si5–Co(s)": [2.32], "Si5–Si(s)": [2.36, 2.92], "Si7–Co(s)": [2.32], "Si7–Si(s)": [2.88, 2.91], "H9–Co(s)": [1.53]}, "own_bonds_Å": {"Si1–H2": 1.5, "Si1–H3": 1.68, "Si1–H4": 1.5, "Si1–Si5": 2.93, "Si5–H6": 1.51, "Si5–Si7": 2.4, "Si7–H8": 1.51, "Si7–H9": 1.88, "Si7–H10": 1.5}, "bader_charge_e": -0.04, "bader_charges_e": {"Si1": 1.8, "Si5": 0.62, "Si7": 1.63}, "work_function_eV": {"clean": 5.09, "with_it": 4.92}, "d_band_centre_of_the_bonded_atoms_when_clean_eV": -1.17, "largest_move_of_a_slab_atom_Å": 0.18, "wavenumbers_cm-1": "93 123 138 169 191 238 280 289 326 339 406 438 483 504 526 557 663 675 723 732 894 907 1079 1304 1793 2013 2060 2081 2107 2126", "structure_Å": "Si1 0.00 0.00 2.03; H2 -0.31 -1.02 3.08; H3 1.37 -0.81 1.49; H4 0.72 1.14 2.67; Si5 -2.91 0.00 1.73; H6 -2.56 0.63 3.07; Si7 -4.96 -1.18 2.10; H8 -5.61 -0.19 3.03; H9 -6.67 -1.80 1.61; H10 -4.65 -2.39 2.94; Co(s) -1.22 0.12 0.15; Si(s) 0.63 -1.24 -0.06; Si(s) -3.15 1.60 0.01; Si(s) -1.90 -2.16 0.07; Co(s) -6.18 -1.60 0.17; Si(s) -5.58 0.67 -0.05; Si(s) -4.29 -2.99 -0.03"}, "doubts": ["Some of these results are doubtful; see the notes after them."], "notes_on_the_results": {"doubts": ["In DFT 4 of its 5 starts didn't stay whole, and the lowest of those became SiH3SiHSiH2* + H*, so this minimum may be a high and short-lived one, whose energy is no guide to how strongly the face binds it."]}, "run_times": ["a search for a fragment's poses with the learned potential PET-MAD (100 atoms): 1,101 s on 16 vCPUs (AMD EPYC).", "relaxations with a learned potential, and not DFT (100 atoms): 22 s on one shared H100.", "rev-vdW-DF2 relaxation of a slab, 6 runs (90 to 100 atoms): 25 to 274 s each on 16 vCPUs (AMD EPYC, Intel Xeon).", "rev-vdW-DF2 single point on a slab, with a search for lower electronic states, 3 runs (90 to 100 atoms): 59 to 634 s each on 16 vCPUs (AMD EPYC, Intel Xeon).", "r²SCAN+rVV10 single point on a slab, with a search for lower electronic states, 2 runs (90 to 100 atoms): 132 to 276 s each on 16 vCPUs (AMD EPYC, Intel Xeon).", "optB88-vdW single point on a slab, with a search for lower electronic states, 2 runs (90 to 100 atoms): 106 to 154 s each on 16 vCPUs (Intel Xeon).", "RPBE single point on a slab, with a search for lower electronic states, 2 runs (90 to 100 atoms): 38 to 52 s each on 16 vCPUs (AMD EPYC, Intel Xeon).", "rev-vdW-DF2 force constants of an adsorbate by finite differences in the DFT code, 2 runs (100 atoms): 449 to 790 s each on 16 vCPUs (Intel Xeon)."]}